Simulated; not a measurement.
{"formula": "K3La(AsO4)2", "space_group": "P2_1", "property": "electric field gradients and quadrupole couplings", "method": {"name": "r²SCAN", "program": "dft", "known_error": "In our tests on 74 crystals, 83 quadrupole couplings of various elements lay typically 10% from the measured ones, and within 25% four times in five, though small ones can be far off."}, "notes": ["The gradients are for atoms at rest. Vzz is the tensor's principal value of largest size. A coupling is the size of eQVzz/h, for the isotope's tabulated quadrupole moment Q (Stone, IAEA, INDC(NDS)-0833, 2021). A site's number counts its element's sites in the structure's order.", "The remaining notes are on the crystal's structure and ground state.", "The gap in r²SCAN is typically 20 to 30% too narrow, by our tests."], "caution": "Some of these results are doubtful; see the notes after them.", "structure": {"cell": {"a": 7.618, "b": 5.882, "c": 9.946, "beta": 91.35}, "sites": [["K", "2a", 0.0088, 0, 0.1928], ["K", "2a", 0.1408, 0.5113, 0.407], ["K", "2a", 0.3062, 0.9878, 0.9171], ["La", "2a", 0.4908, 0.484, 0.7089], ["As", "2a", 0.2557, 0.4871, 0.0841], ["As", "2a", 0.301, 0.0143, 0.574], ["O", "2a", 0.0382, 0.4733, 0.0994], ["O", "2a", 0.2095, 0.9923, 0.4178], ["O", "2a", 0.2216, 0.2439, 0.6557], ["O", "2a", 0.2618, 0.7775, 0.6645], ["O", "2a", 0.318, 0.4828, 0.9217], ["O", "2a", 0.3335, 0.7299, 0.1562], ["O", "2a", 0.3504, 0.2623, 0.1649], ["O", "2a", 0.4831, 0.5706, 0.4489]], "relaxed_in": "r²SCAN", "starting_structure": "a calculated one from the Materials Project"}, "values": {"sites": {"K1": {"Vzz_1e21_V_per_m2": -1.84, "asymmetry": 0.72, "isotope": "39K", "quadrupole_coupling_size_MHz": 2.68, "highest_NQR_line_MHz": 1.45}, "K2": {"Vzz_1e21_V_per_m2": 0.93, "asymmetry": 0.88, "isotope": "39K", "quadrupole_coupling_size_MHz": 1.36, "highest_NQR_line_MHz": 0.764}, "K3": {"Vzz_1e21_V_per_m2": 1.4, "asymmetry": 0.67, "isotope": "39K", "quadrupole_coupling_size_MHz": 2.05, "highest_NQR_line_MHz": 1.1}, "La": {"Vzz_1e21_V_per_m2": -9.88, "asymmetry": 0.32, "isotope": "139La", "quadrupole_coupling_size_MHz": 49.2, "highest_NQR_line_MHz": 10.4}, "As1": {"Vzz_1e21_V_per_m2": -4.9, "asymmetry": 0.23, "Vzz_axis": "towards a neighbouring O", "isotope": "75As", "quadrupole_coupling_size_MHz": 36.9, "highest_NQR_line_MHz": 18.6}, "As2": {"Vzz_1e21_V_per_m2": 1.88, "asymmetry": 0.37, "Vzz_axis": "at 67° to its shortest bond (to O)", "isotope": "75As", "quadrupole_coupling_size_MHz": 14.1, "highest_NQR_line_MHz": 7.22}, "O1": {"Vzz_1e21_V_per_m2": 12.7, "asymmetry": 0.04, "isotope": "17O", "quadrupole_coupling_size_MHz": 7.88, "highest_NQR_line_MHz": 2.36}, "O2": {"Vzz_1e21_V_per_m2": 11.4, "asymmetry": 0.16, "isotope": "17O", "quadrupole_coupling_size_MHz": 7.05, "highest_NQR_line_MHz": 2.1}, "O3": {"Vzz_1e21_V_per_m2": 11.4, "asymmetry": 0.15, "isotope": "17O", "quadrupole_coupling_size_MHz": 7.06, "highest_NQR_line_MHz": 2.11}, "O4": {"Vzz_1e21_V_per_m2": 12.3, "asymmetry": 0.18, "isotope": "17O", "quadrupole_coupling_size_MHz": 7.63, "highest_NQR_line_MHz": 2.28}, "O5": {"Vzz_1e21_V_per_m2": 12.6, "asymmetry": 0.05, "isotope": "17O", "quadrupole_coupling_size_MHz": 7.81, "highest_NQR_line_MHz": 2.34}, "O6": {"Vzz_1e21_V_per_m2": 11.7, "asymmetry": 0.08, "isotope": "17O", "quadrupole_coupling_size_MHz": 7.26, "highest_NQR_line_MHz": 2.18}, "O7": {"Vzz_1e21_V_per_m2": 11.7, "asymmetry": 0.04, "isotope": "17O", "quadrupole_coupling_size_MHz": 7.23, "highest_NQR_line_MHz": 2.17}, "O8": {"Vzz_1e21_V_per_m2": 11.4, "asymmetry": 0.19, "isotope": "17O", "quadrupole_coupling_size_MHz": 7.04, "highest_NQR_line_MHz": 2.1}}}, "ground_state": {"method": "r²SCAN", "program": "dft", "energy_above_hull_meV_per_atom": 0, "magnetic_order": "none"}, "notes_on_the_results": {"notes": ["By Löwdin's projections, As1's p orbital along the axis of Vzz holds 0.69 electrons, and the two across it 0.70 each on average; As2's p orbital along the axis of Vzz holds 0.69 electrons, and the two across it 0.69 each on average. These counts move charge from anions to cations, so they compare only between sites with like neighbours, and to about 0.03 electron. In our tests an imbalance of under 0.2 electron followed the gradient poorly.", "Where the asymmetry is near 1, Vzz's sign and axis say little."]}, "run_times": {"this_property": ["r²SCAN single point with electric field gradients (28 atoms, 90 k-points): 23 s on 16 vCPUs (AMD EPYC).", "r²SCAN single point (28 atoms, 90 k-points): 28 s on 16 vCPUs (AMD EPYC).", "Together these used 14 vCPU-minutes."]}}